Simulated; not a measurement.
{"formula": "CH5O3P", "space_group": "P2_1/c", "property": "spin–orbit splittings at the band edges", "method": {"name": "r²SCAN with spin–orbit coupling", "program": "dft", "known_error": "In our tests on 11 semiconductors with no atom heavier than tellurium, r²SCAN's split-off energies were typically 5% under the measured ones (in Carrier and Wei, arXiv:cond-mat/0403409), while its gaps are usually too narrow, and its spin splittings have had only one test against measurement (Sakano et al., arXiv:1205.3005)."}, "notes": ["The bands, and so the gap, were made self-consistent with spin–orbit coupling, with no atom moved.", "The crystal has an inversion, which with time reversal keeps every level twofold, so no band's spins are split.", "The remaining notes are on the crystal's structure and ground state.", "In a crystal of molecules, the gap in r²SCAN+rVV10 was typically 35 to 45% narrower than by G₀W₀ in our tests."], "caution": "The crystal's structure or ground state is in some doubt; see the notes after the results.", "structure": {"cell": {"a": 14.275, "b": 5.397, "c": 10.218, "beta": 110.06}, "sites": [["C", "4e", 0.2019, 0.193, 0.4924], ["C", "4e", 0.2951, 0.7105, 0.2976], ["H", "4e", 0.0549, 0.5078, 0.1845], ["H", "4e", 0.0605, 0.6796, 0.5064], ["H", "4e", 0.1948, 0.0003, 0.4587], ["H", "4e", 0.2069, 0.2001, 0.6012], ["H", "4e", 0.2682, 0.276, 0.481], ["H", "4e", 0.2289, 0.8004, 0.2261], ["H", "4e", 0.2914, 0.7068, 0.4024], ["H", "4e", 0.3001, 0.5207, 0.2646], ["H", "4e", 0.4415, 0.1863, 0.45], ["H", "4e", 0.4451, 0.0176, 0.1327], ["P", "4e", 0.0935, 0.1407, 0.8952], ["P", "4e", 0.4046, 0.6281, 0.8045], ["O", "4e", 0.0002, 0.7606, 0.5973], ["O", "4e", 0.0966, 0.1287, 0.7442], ["O", "4e", 0.105, 0.631, 0.4515], ["O", "4e", 0.3968, 0.1443, 0.3515], ["O", "4e", 0.4005, 0.6142, 0.6501], ["O", "4e", 0.5029, 0.2552, 0.5999]], "relaxed_in": "r²SCAN+rVV10", "starting_structure": "a measured one from the Crystallography Open Database"}, "values": {"r²SCAN_gap_without_the_coupling_eV": 6.94, "r²SCAN_gap_with_the_coupling_eV": 6.94, "valence_top_at": "Γ", "conduction_bottom_at": "Γ", "valence_spin_splitting_meV": 0, "valence_spin_splitting_coefficient_α_eV_Å": 0, "conduction_spin_splitting_meV": 0, "conduction_spin_splitting_coefficient_α_eV_Å": 0}, "ground_state": {"method": "r²SCAN+rVV10", "program": "dft", "energy_above_hull_meV_per_atom": 0, "magnetic_order": "none"}, "notes_on_the_results": {"notes": ["Without the coupling, neither edge is a threefold level that lies clear of the other bands, so no split-off energy is given.", "The remaining notes are on the crystal's structure and ground state.", "The crystal's relaxation moved far from the starting structure.", "Its volume ends 10% smaller and its cell's b ends 6% shorter than in the measured structure from which it began. The calculation leaves out thermal and zero-point expansion."]}, "run_times": {"this_property": ["r²SCAN single point, 2 runs (80 atoms): 6 s (18 k-points) and 40 s (60 k-points) on 16 vCPUs.", "r²SCAN single point with band energies, 2 runs (80 atoms, 18 k-points): 20 s (bands at 5 k-points) and 35 s (bands at 42 k-points) on 16 vCPUs (Intel Xeon).", "r²SCAN+SOC single point with band energies (80 atoms, 18 k-points, with a search for the band edges over many further k-points): 51 s on 16 vCPUs (Intel Xeon).", "Together these used 41 vCPU-minutes."]}}